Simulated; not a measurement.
{"material": "amorphous Ge₉Se₇₅S₁₆", "family": "infrared chalcogenide glasses", "design": {"base": "Se", "second": "Ge", "second_percent": 9, "third": "S", "third_percent": 16, "fourth": null, "fourth_percent": 0}, "nominal_atomic_percent": {"Ge": 9.0, "S": 16.0, "Se": 75.0}, "method": "One cell of this glass, which learned potentials quenched from the melt and DFT then relaxed. One cell's values scatter about the glass's. The melts were cooled under a load, which was chosen to bring six trial glasses near their measured densities. So fast a quench leaves more disorder than a real glass has, and the composition may really crystallise or unmix. VASP then calculated the cells in r²SCAN+rVV10 at one k-point, without spin. A learned potential proposes how the ions follow a strain or a field, and directions in which it slides are pinned. That can leave one cell's modulus a fifth too high. The moduli are Voigt's averages, an upper bound. Neighbours are counted within 0.4 Å of the sum of their covalent radii but not across four-membered rings, and their means are over the atoms. The mean bond length averages each kind of bond's median. The formation energy is from the elements' crystals and molecules, with no correction. The electrons' responses are plain r²SCAN's. The spectrum is of independent electrons on a finer mesh, with the empty bands raised by HSE06's shift. Tauc's line is fitted where α is 100,000 to 400,000 per cm. The index is at 1550 nm, from that spectrum alone. The index leaves out the defects' absorption, below the Tauc gap or under 0.25 eV in r²SCAN. A nearly gapless cell's index can be a fifth from the others'.", "check_against_measurements": {"summary": "Against measurements on chalcogenide films and glasses, this method's mean error, and its root-mean-square error in a change, were: density 3% low and 4% (32 cases, and 1 with no value); Young's modulus 14% low and 20% (32 cases); index 7% high and 11% (18 cases); dielectric constant κ 4% high and 24% (8 cases, and 2 with no value); Tauc gap 22% low and 29% (27 cases). Over amorphous materials of all sorts, they were 1% high and 2% for 50 bond lengths, and 1% high and 13% for 53 coordination numbers. Between like materials the Tauc gap did no better than predicting no change. There were too few cases to judge dielectric constant κ. No formation energy or thermal conductivity was compared.", "properties": {"density": {"bar": "met", "least_change_taken_as_resolved": "10%"}, "Young's modulus": {"bar": "missed, with an error in a change of 20%, against a bar of 13% and 44% for predicting no change", "least_change_taken_as_resolved": "22%"}, "refractive index": {"bar": "missed, with an error in a change of 11%, against a bar of 3.5% and 22% for predicting no change", "least_change_taken_as_resolved": "13%"}, "mean bond length": {"bar": "missed, with an error in a change of 2.7% among films, against a bar of 2% and 22% for predicting no change", "least_change_taken_as_resolved": "4%"}, "mean coordination number": {"bar": "missed, with an error in a change of 13% (15% among films), against a bar of 10% and 69% for predicting no change", "least_change_taken_as_resolved": "17%"}}, "failed": {"Tauc gap, between like materials": "an error in a change of 29%, against a bar of 9% and 24% for predicting no change"}}, "atoms_in_the_cell": {"Ge": 9, "S": 16, "Se": 75}, "density_g_per_cm3": 3.926, "youngs_modulus_gpa": 11.773, "mean_coordination": 2.18, "mean_bond_length_angstrom": 2.327, "formation_energy_ev_per_atom": 0.016, "static_dielectric_constant": 7.793, "refractive_index": 2.507, "tauc_gap_ev": 1.679, "bulk_modulus_gpa": 11.104, "shear_modulus_gpa": 4.448, "electronic_dielectric_constant": 6.353, "hse06_gap_between_levels_at_gamma_ev": 1.921, "failures": [], "structure_from_the_learned_potential": {"cubic_cell_side_angstrom": 14.439, "positions_angstrom": {"Ge": [[1.17, 13.65, 14.147], [3.237, 5.36, 1.308], [9.72, 7.667, 8.163], [13.354, 1.142, 1.327], [13.022, 7.73, 9.477], [0.249, 6.757, 0.317], [11.444, 3.019, 3.523], [10.505, 7.766, 11.915], [13.012, 10.348, 11.702]], "S": [[7.567, 10.941, 8.653], [12.541, 9.28, 2.423], [3.753, 9.342, 9.765], [9.158, 8.403, 10.224], [3.005, 3.165, 1.652], [3.86, 3.323, 10.433], [0.528, 1.334, 14.245], [12.479, 6.447, 0.673], [6.919, 5.387, 10.734], [2.858, 13.448, 1.177], [11.006, 3.203, 6.925], [9.978, 8.164, 4.865], [0.785, 7.377, 9.184], [2.588, 11.369, 1.384], [12.586, 9.926, 9.566], [2.529, 1.677, 4.941]], "Se": [[13.572, 3.179, 2.484], [7.938, 1.314, 9.995], [9.683, 3.626, 2.041], [14.011, 3.844, 8.415], [7.215, 7.491, 13.582], [5.314, 6.215, 2.078], [8.262, 5.9, 7.547], [10.805, 3.12, 0.036], [11.94, 7.07, 7.513], [1.731, 4.194, 7.506], [5.916, 4.381, 5.021], [0.92, 5.212, 13.114], [9.664, 12.175, 8.559], [11.392, 0.876, 4.582], [9.076, 12.376, 4.949], [11.207, 4.658, 5.249], [4.411, 7.547, 8.638], [4.255, 10.646, 4.399], [5.116, 2.005, 7.777], [4.95, 13.297, 9.045], [9.194, 13.753, 7.036], [12.299, 6.381, 11.293], [1.28, 14.394, 5.472], [9.426, 6.61, 13.686], [4.03, 8.374, 4.998], [13.848, 12.294, 0.618], [8.338, 11.786, 0.134], [2.823, 12.478, 8.437], [5.614, 1.544, 3.06], [9.296, 10.18, 1.467], [8.141, 1.516, 13.714], [0.737, 10.339, 4.633], [0.863, 9.901, 6.87], [12.941, 12.711, 11.978], [0.885, 9.012, 14.329], [7.812, 3.109, 5.634], [3.22, 5.721, 13.386], [12.98, 13.51, 9.726], [9.11, 9.332, 6.532], [1.385, 6.358, 2.382], [12.62, 1.804, 6.423], [8.225, 7.535, 3.655], [6.212, 12.028, 7.431], [6.454, 1.235, 5.991], [8.612, 4.586, 9.444], [12.763, 10.247, 4.306], [3.116, 2.212, 12.159], [11.298, 0.596, 9.942], [12.315, 7.005, 2.77], [11.271, 9.657, 13.127], [4.926, 2.38, 0.889], [1.44, 3.549, 5.253], [4.494, 10.559, 2.025], [6.275, 5.535, 0.008], [12.406, 2.389, 11.159], [7.951, 13.625, 11.033], [9.116, 2.467, 11.692], [5.627, 8.119, 6.721], [1.431, 14.26, 7.829], [7.491, 9.626, 2.972], [0.93, 7.467, 7.008], [7.769, 10.788, 12.494], [3.722, 14.347, 11.912], [5.389, 11.012, 12.616], [4.944, 4.375, 7.135], [4.424, 9.04, 11.896], [0.085, 2.431, 10.298], [1.631, 13.242, 11.853], [8.582, 13.825, 3.227], [11.219, 0.839, 0.282], [6.226, 13.76, 2.722], [6.596, 0.031, 12.799], [5.833, 3.757, 11.563], [13.59, 13.573, 2.585], [0.708, 9.291, 12.034]]}}, "structure_relaxed_by_dft": {"cubic_cell_side_angstrom": 14.42, "positions_angstrom": {"Ge": [[1.152, 13.643, 14.047], [3.223, 5.321, 1.29], [9.771, 7.704, 8.32], [13.235, 1.054, 1.27], [13.078, 7.522, 9.589], [0.272, 6.719, 0.278], [11.366, 2.847, 3.555], [10.561, 7.77, 12.075], [13.028, 10.317, 11.638]], "S": [[7.29, 10.798, 8.969], [12.463, 9.348, 2.418], [3.744, 9.445, 9.789], [9.165, 8.367, 10.401], [2.912, 3.103, 1.433], [3.787, 3.503, 10.363], [0.399, 1.314, 14.139], [12.472, 6.439, 0.656], [6.884, 5.536, 10.769], [2.804, 13.525, 1.157], [11.044, 2.67, 7.006], [10.04, 8.061, 5.004], [0.849, 7.189, 9.129], [2.68, 11.438, 1.356], [12.607, 9.73, 9.525], [2.897, 1.387, 4.805]], "Se": [[13.532, 2.983, 2.604], [7.925, 1.474, 10.092], [9.697, 3.688, 2.079], [14.061, 3.712, 7.9], [7.269, 7.617, 13.769], [5.35, 6.006, 2.137], [8.166, 6.122, 7.583], [10.848, 3.222, 0.069], [11.798, 6.567, 7.875], [1.869, 4.073, 7.238], [6.15, 4.39, 5.167], [1.044, 5.255, 13.028], [9.436, 11.962, 8.662], [11.135, 0.61, 4.388], [8.425, 12.297, 5.07], [11.181, 4.288, 5.463], [4.34, 7.756, 8.509], [4.413, 10.89, 4.364], [5.143, 1.949, 7.754], [4.781, 13.318, 9.119], [8.799, 13.6, 7.248], [12.399, 6.369, 11.576], [1.485, 14.168, 5.185], [9.484, 6.776, 13.964], [4.085, 8.618, 4.961], [13.869, 12.174, 0.434], [8.348, 11.879, 0.169], [2.681, 12.461, 8.449], [5.864, 1.942, 2.773], [9.375, 10.318, 1.536], [7.996, 1.734, 13.785], [0.788, 10.32, 4.669], [0.841, 9.843, 6.897], [12.943, 12.701, 11.78], [0.903, 8.992, 14.345], [7.967, 2.942, 5.743], [3.336, 5.83, 13.376], [12.929, 13.426, 9.494], [9.706, 9.482, 6.675], [1.356, 6.301, 2.371], [12.511, 1.252, 6.201], [8.113, 7.734, 3.951], [5.991, 11.819, 7.662], [6.403, 1.188, 5.947], [8.524, 4.726, 9.434], [12.784, 10.206, 4.342], [2.958, 2.414, 12.05], [11.218, 0.504, 9.735], [12.276, 7.069, 2.729], [11.33, 9.741, 13.157], [4.902, 2.465, 0.678], [1.86, 3.312, 4.998], [4.656, 10.75, 1.99], [6.225, 5.614, 14.372], [12.358, 2.37, 10.862], [7.978, 13.744, 11.092], [9.107, 2.598, 11.76], [5.696, 8.201, 6.613], [1.35, 14.147, 7.545], [7.651, 9.875, 3.156], [0.858, 7.402, 6.964], [7.787, 10.867, 12.533], [3.678, 0.133, 11.887], [5.394, 11.009, 12.705], [5.118, 4.355, 7.228], [4.503, 9.048, 11.853], [0.009, 2.431, 9.934], [1.667, 13.338, 11.739], [8.269, 13.641, 3.198], [11.091, 0.905, 0.231], [5.961, 13.993, 2.716], [6.582, 0.157, 12.848], [5.757, 3.895, 11.52], [13.451, 13.391, 2.412], [0.771, 9.342, 12.048]]}}, "run_times": ["melt and quench on a learned NEP in LAMMPS, and an anneal on PET-MAD-S 1.6, 6 runs (100 atoms): 706 to 990 s each on 4 vCPUs (AMD EPYC, Intel Xeon).", "r²SCAN+rVV10 relaxation in VASP, 6 runs (100 atoms): 595 to 2,080 s each on 16 vCPUs (AMD EPYC, Intel Xeon).", "r²SCAN response to a field in VASP, 4 runs (100 atoms): 1,638 to 2,418 s each on 16 vCPUs (AMD EPYC, Intel Xeon).", "r²SCAN+rVV10 force constants in VASP, 4 runs (100 atoms): 635 to 904 s each on 16 vCPUs (AMD EPYC, Intel Xeon).", "r²SCAN+rVV10 elastic constants in VASP, 6 runs (100 atoms): 849 to 1,435 s each on 16 vCPUs (AMD EPYC, Intel Xeon).", "HSE06 levels in VASP, 4 runs (100 atoms): 166 to 228 s each on 16 vCPUs (AMD EPYC, Intel Xeon).", "r²SCAN optical spectrum in VASP, 4 runs (100 atoms): 501 to 804 s each on 16 vCPUs (AMD EPYC, Intel Xeon)."]}